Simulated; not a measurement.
{"formula": "SiSe2", "space_group": "P2_1/c", "property": "core-level binding energy in X-ray photoemission", "of": {"line": "Si 2p3/2"}, "method": {"name": "HSE06 without the valence electrons' spin–orbit coupling, with a core electron taken out of one atom in a supercell of 72 atoms, and the valence electrons relaxed (ΔSCF)", "program": "dft", "known_error": "In our tests without moments, this calculation in HSE06 missed 25 measured lines of B to Ti by 0.45 eV on average, mostly on the low side."}, "notes": ["The hole leaves the supercell charged. The DFT code adds 0.30 eV for its periodic images, with the electrons' permittivity of 4.6 to 5.4 that it gives in r²SCAN.", "Counted from the valence band's top, an energy tells as much of that top as of the atom's charge, and a spectrum that is counted from the Fermi level would lie higher.", "The sites of Si are numbered as the structure lists them, and a value without a site is the mean over its atoms.", "The energies are the calculation's own, with no measured line to set their scale. In the supercell, the DFT code's search for a lower state of the electrons was off. Satellites, vibrations and surfaces are left out.", "The remaining notes are on the crystal's structure and ground state.", "The gap in r²SCAN+rVV10 is typically 20 to 30% too narrow, by our tests."], "values": {"binding_energy_from_the_valence_band_top_eV": 99.9, "binding_energy_from_the_valence_band_top_by_site_eV": {"Si1": 99.9, "Si2": 99.89}, "counted_from": "the valence band's top"}, "structure": {"cell": {"a": 6.302, "b": 16.984, "c": 6.173, "beta": 100.23}, "sites": [["Si", "4e", 0.1231, 0.0644, 0.1221], ["Si", "4e", 0.3649, 0.1951, 0.3578], ["Se", "4e", 0.0084, 0.0488, 0.7524], ["Se", "4e", -0.0024, 0.6809, 0.2584], ["Se", "4e", 0.4929, 0.1918, 0.7288], ["Se", "4e", 0.4856, 0.0778, 0.2434]], "relaxed_in": "r²SCAN+rVV10", "starting_structure": "a calculated one from the Materials Cloud three-dimensional crystals database, as copied in the data set Massive Atomic Diversity"}, "ground_state": {"method": "r²SCAN+rVV10", "program": "dft", "energy_above_hull_meV_per_atom": 0, "magnetic_order": "none"}, "notes_on_the_results": {"notes": ["The same calculation in plain r²SCAN gives a mean of 101.91 eV. Part of that difference is the core's own, and alike in all of the element's crystals."]}, "run_times": {"this_property": ["HSE06 single point (24 atoms, 9 k-points): 32 s on 16 vCPUs (AMD EPYC).", "r²SCAN DFPT permittivity and Born charges with their ground state (24 atoms, 30 k-points, 30-point k-mesh for the density and further k-points of its own for the field's response): 68 s on 16 vCPUs (AMD EPYC).", "pydefect, image-charge correction: 1 s on 4 vCPUs (AMD EPYC).", "HSE06 ΔSCF core-level binding energy from a ground state and a spin-polarised core-hole run, 2 runs (72 atoms, 3 k-points): 43 to 57 min each on 32 vCPUs (Intel Xeon).", "r²SCAN+rVV10 single point (24 atoms, 9 k-points): 11 s on 4 vCPUs (AMD EPYC).", "r²SCAN single point (24 atoms, 9 k-points): 17 s on 4 vCPUs (AMD EPYC).", "r²SCAN ΔSCF core-level binding energy from a ground state and a spin-polarised core-hole run, 2 runs (72 atoms, 3 k-points): 2.0 to 2.4 min each on 16 vCPUs (AMD EPYC).", "Together these used 55 vCPU-hours."]}}